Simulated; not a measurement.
{"formula": "RaPtH3", "space_group": "C2/c", "property": "band gap", "method": {"name": "HSE06, without phonons or spin–orbit coupling, but for the values that name the coupling", "program": "dft", "known_error": "In our tests HSE06 closed several narrow gaps, of up to 0.3 eV, and an optical one of 0.75 eV. A zero can also be false where the real crystal has a lower symmetry."}, "notes": ["The remaining notes are on the crystal's structure and ground state.", "Nearly all the compounds of Ra from which the hull is built are copies of like elements' compounds, so a missing competing phase is likelier than usual."], "values": {"band_gap_eV": 0.0, "band_gap_with_spin_orbit_eV": 0.0}, "structure": {"cell": {"a": 5.213, "b": 8.766, "c": 7.437, "beta": 98.28}, "sites": [["Ra", "4e", 0, 0.324, 0.25], ["Pt", "4a", 0, 0, 0], ["H", "4e", 0, 0.9867, 0.25], ["H", "8f", 0.2215, 0.4094, 0.9463]], "relaxed_in": "r²SCAN", "starting_structure": "a guess, made by putting other elements into another crystal's structure, with its cell estimated from like compounds, by learned potentials and a fit to DFT's volumes"}, "ground_state": {"method": "r²SCAN", "program": "dft", "energy_above_hull_meV_per_atom": 44, "band_gap_eV": 0.0, "band_gap_with_spin_orbit_eV": 0.0, "magnetic_order": "none"}, "notes_on_the_results": {"notes": ["When HSE06 is made self-consistent with spin–orbit coupling, there is still no gap."]}, "run_times": {"this_property": ["HSE06 single point with band energies (10 atoms, 81 k-points, bands at 13 k-points): 28 s on 16 vCPUs (Intel Xeon).", "HSE06 single point (10 atoms, 81 k-points): 16 s on 16 vCPUs (Intel Xeon).", "r²SCAN+SOC single point with band energies (10 atoms, 196 k-points, with a search for the band edges over many further k-points): 2.2 min on 16 vCPUs (AMD EPYC).", "HSE06+SOC single point with band energies (10 atoms, 81 k-points, bands at 4 k-points): 2.0 h on 32 vCPUs (Intel Xeon).", "Together these used 65 vCPU-hours."]}}